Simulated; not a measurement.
{"formula": "Zn2SnSiAs4", "space_group": "I-4", "property": "point defect", "of": {"defect": "Al on Si's site"}, "method": {"name": "HSE06 supercell at one k-point, with the atoms held where r²SCAN left them after a search in PBEsol, and corrected for its size", "program": "VASP 6.6.1, with our DFT code for the band gap and the permittivities, and pydefect 0.10.1 for the correction", "known_error": "Only two deep acceptors' levels were checked, which were 0.06 and 0.13 eV deeper than measured."}, "notes": ["Charges from +1 to −1 were calculated, in a supercell of 48 atoms whose images lie 10.7 Å apart. There, at one mean-value k-point, away from Γ, VASP relaxed eight defect structures with PBEsol, and then, with r²SCAN, the best at each charge that the defect held. A relaxation stops, often at its first step in the second functional, once it is predicted to gain under 4 meV more in the first or 8 meV in the second, and that gain is counted. One that runs out of steps may have up to 50 meV left. The size correction (after Kumagai and Oba) uses a static permittivity of 14.0 to 14.2 by axis.", "Only the nearest neighbours are listed, so longer bonds may be left out.", "A shallow level's depth isn't the hybrid's own, since the model takes its mass and permittivity from the study in r²SCAN."], "caution": "Some of these results are doubtful; see the notes after them.", "values": {"host_band_gap_eV": 1.36, "stable_charges": [0, -1], "transition_levels": [{"charges": "0/-1", "above_valence_band_eV": 0.02, "below_conduction_band_eV": 1.34, "kind": "shallow acceptor"}]}, "structure": {"cell": {"a": 5.733, "c": 11.356}, "sites": [["Zn", "2a", 0, 0, 0], ["Zn", "2c", 0, 0.5, 0.25], ["Sn", "2b", 0, 0, 0.5], ["Si", "2d", 0, 0.5, 0.75], ["As", "8g", 0.2297, 0.2454, 0.8672]], "relaxed_in": "r²SCAN", "starting_structure": "a calculated one from the Open Quantum Materials Database"}, "ground_state": {"method": "r²SCAN", "program": "our DFT code", "energy_above_hull_meV_per_atom": 7, "magnetic_order": "none"}, "notes_on_the_results": {"notes": ["VASP then ran HSE06 on two of the defect's structures and on the perfect cell, with the atoms held. Those are the states that were stable in r²SCAN or might become so, and the hybrid hasn't tested any other charge. The valence-band top is the perfect cell's highest level, moved by r²SCAN's step from its k-point to the true top, and the gap of 1.4 eV is HSE06's by our DFT code. These values leave out spin–orbit coupling, which narrows the ground state's gap by 0.10 eV.", "As the Fermi level rises through the gap, the defect's charge goes from 0 to −1. (0/−1) is shallow: no deeper state of its hole was found, and a hydrogen-like model with a calculated band mass of 0.36 free-electron masses binds it by roughly 0.024 eV. No positive state was found to be stable in the gap.", "Counting from the valence-band top, the study from r²SCAN's energies, in the same gap, has (0/−1) shallow, about 0.024 eV from the valence-band top by a hydrogen-like model.", "At a charge of −1, it has 4 As at 2.44 Å, where Si had 4 As at 2.37 Å.", "In HSE06 some of the charge is in a band at a charge of 0, so that state is left out.", "These further numbers aren't settled. A state at a charge of 0 isn't counted, since some of the charge is in a band. If it is counted, then by HSE06's own states, at 0 and −1, (0/−1) lies 0.16 eV above the valence-band top. The energy of so spread a hole depends on the cell. At its one k-point, the perfect crystal's highest filled level lies 0.16 eV below the valence-band top, and the hole gains up to 0.12 eV by exchange with itself.", "The remaining notes are on the crystal's structure and ground state.", "At its size, the gap in r²SCAN is typically 20 to 40% too narrow, by our tests, and can be under half the real one."]}, "run_times": {"this_property": ["Our DFT code, r²SCAN single point (8 atoms, 4×4×4 k-mesh): 9 s on 4 vCPUs (AMD EPYC).", "Our DFT code, HSE06 single point with band energies (8 atoms, 75 k-points, bands at 3 k-points): 60 s on 16 vCPUs (AMD EPYC).", "Our DFT code, r²SCAN single point with band energies (8 atoms, 5×5×5 k-mesh, bands at 4 k-points): 12 s on 4 vCPUs (AMD EPYC).", "Our DFT code, r²SCAN DFPT Γ-point phonons, permittivity and Born charges with their ground state (8 atoms, 128 k-points, further k-points of its own for the field's response): 63 s on 16 vCPUs (AMD EPYC).", "pydefect, finite-size charge corrections, 8 runs: 2 to 3 s each on 4 vCPUs (AMD EPYC), summing to 17 s.", "Its runs, timed or not, include those on the perfect crystal, and the semilocal search for the defect's structures."]}}